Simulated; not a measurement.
{"formula": "ScCuZn2", "space_group": "F-43m", "property": "orbital make-up of the electronic states", "method": {"name": "r²SCAN, with Löwdin's projections of the states", "program": "our DFT code", "known_error": "In our tests on 61 crystals, our DFT code and VASP agreed within 0.05 eV on a centre and 1 point on a share nine times in ten, but another choice of orbitals often changes a share by 10 to 60% of itself, and typically moves a centre by 0.1 eV, or by 0.3 for an early metal's d and 0.7 for a metal's p."}, "notes": ["Our DFT code projects the states on free atoms' orbitals, made orthogonal by Löwdin's method, and our own script averages over energy, so counts and shares are approximate.", "A shell's centre is the mean energy of the middle 80% of its filled states, over all its element's atoms, and its marks are the means around their 10% and 90% points. Its count includes its share of the bonds, so a formally empty shell has one too.", "In our tests against measurement (in arXiv:1505.05245 and arXiv:2007.11150), r²SCAN put the d states of Zn and Cd 1.6 to 3.2 eV too high.", "Energies are from the Fermi level, and states are counted down to −12 eV, or −17 for Sc 3d and Zn 3d. A shell may have gaps between its marks, so its centre is a mean and needn't be a level. Weight in a distant band can pull a mark far out, and the centre too.", "Densities of states are of both spins, and are converged to about 5%, except beside narrow peaks and in dips. Those at the Fermi level are averaged over about 0.1 eV, so beside a steep edge they take in its tail.", "The rest of the states lies in shells that aren't named, such as most elements' outer s, or in no orbital, as between the atoms. Most metals' empty p shells aren't projected on, so their neighbours' counts and shares take in part of that weight.", "The d shell of Sc is wide enough to take in part of the neighbours' states, so its weight in the filled states and at the Fermi level can be too high."], "structure": {"cell": {"a": 6.205}, "sites": [["Sc", "4a", 0, 0, 0], ["Cu", "4c", 0.25, 0.25, 0.25], ["Zn", "4b", 0.5, 0.5, 0.5], ["Zn", "4d", 0.75, 0.75, 0.75]], "relaxed_in": "r²SCAN", "starting_structure": "a calculated one from the Alexandria database"}, "values": {"filled_shells": {"Sc 3d": {"electrons_per_atom": 2.5, "centre_eV": -1.88, "lower_mark_eV": -5.5, "upper_mark_eV": -0.2}, "Cu 3d": {"electrons_per_atom": 9.7, "centre_eV": -3.17, "lower_mark_eV": -3.8, "upper_mark_eV": -2.5}, "Zn 3d": {"electrons_per_atom": 9.9, "centre_eV": -7.42, "lower_mark_eV": -7.8, "upper_mark_eV": -7.0}}, "states_at_the_fermi_level_per_eV_per_atom": 0.36, "mean_states_per_eV_per_atom_in_ranges_from_the_fermi_level": {"−1.5 to 0 eV": 0.47, "−0.3 to 0 eV": 0.43, "0 to 0.3 eV": 0.29, "0 to 1.5 eV": 0.29}, "shares_at_the_fermi_level_percent": {"Sc 3d": 60, "Cu 3d": 6, "Zn 3d": 2, "the rest": 33}, "states_at_the_fermi_level_per_eV_per_atom_of_its_element": {"Sc 3d": 0.86, "Cu 3d": 0.081, "Zn 3d": 0.011}}, "ground_state": {"method": "r²SCAN", "program": "our DFT code", "energy_above_hull_meV_per_atom": 31, "magnetic_order": "none"}, "notes_on_the_results": {"notes": ["Within 1.5 eV of the Fermi level the density of states, per eV and atom and averaged over about 0.1 eV, is highest (0.56) at −0.40 eV. Within 1.5 eV of the Fermi level it is lowest (0.20) at +0.50 eV.", "The remaining notes are on the crystal's structure and ground state.", "Another structure of this formula, one from Alexandria in space group Cmcm, lies 15 meV per atom below the crystal."]}, "run_times": {"this_property": ["Our DFT code, r²SCAN single point with density of states (4 atoms, 10×10×10 k-mesh, 18×18×18 k-mesh for the density of states): 21 s on 4 vCPUs (AMD EPYC)."]}}